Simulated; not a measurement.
{"material": "amorphous SiO₂/largely crystalline HfO₂ with an oxide layer of 75% Tb and 25% Ti", "family": "dipole layers between amorphous silica and largely crystalline hafnia", "design": {"dopant": "Ti", "codopant": "Tb", "share": 75}, "added_cations_1e14_per_cm2": {"Tb": 5.44, "Ti": 1.81}, "method": "Learned potentials made this structure. NEP89 quenched the two films, and PET-MAD relaxed them, and then, with every mass set to 25 u, melted the middle of the stack at 5000 K, held it at 3200 K for 4.5 ps, cooled it to 1400 K in 9 ps and then to 100 K, and relaxed it. r²SCAN in our DFT code at 500 eV (PAW, Γ point, dipole correction) then relaxed it for up to 12 steps, towards 0.12 eV/Å. Atoms tagged 0 stayed where the potentials put them, and those tagged 2 moved as one body. The undoped stacks' and crystalline oxides' values were calculated beforehand in our DFT code, with the same PAW files. A threshold shift is the vacuum step of a blank, which is the same stack with a layer of HfO₂, less this stack's. The learned potential is poor for open 4f shells, so it melted Y in place of Tb, and only the DFT relaxation tells the two apart. There Tb is trivalent, with its 4f electrons held in the core, so their levels are left out of the gap.", "check_against_measurements": "This method missed its check: for six elements, differences between mean shifts were 0.32 V off, where 0.25 was allowed and predicting no change gives 0.44. That supports a large change's direction, and not its size. The other quantities are unchecked. No measured shift was compared for Tb. Measured with Ti alone, in other stacks: about +0.25 V for 1 nm of its oxide (Maeng et al., Applied Physics Letters 96, 082905, 2010).", "limits": "There is no silicon channel, gate metal or fixed charge, and the layer was put at the interface by hand. The potentials have no explicit long-range electrostatics. PET-MAD's energies favour large dipoles more than r²SCAN's do, so it probably exaggerates differences between layers. The slab's free faces can set its gap. The melt's height is fixed by an assumed volume for each oxide, which the added thickness mostly repeats.", "note": "This is one small glass. Its step scatters from glass to glass by 0.6 to 1.2 V, depending on the layer, so only the mean of many is a prediction. A state's shares are as our DFT code divides it among the atoms, and another division would give other shares.", "caution": "Some of these results are doubtful; see the notes after them.", "zero_of_the_shifts": "The blank only adds HfO₂ to HfO₂, which should shift nothing, yet its vacuum step lies 0.26 ± 0.05 V from that of the stack with no layer, for an unknown cause. So the zero of these shifts is unsure by about that much, and those from the blank were mostly more negative than the measured ones. This layer's mean shift is negative from the blank and positive from the stack with no layer, so the calculation doesn't show which way it moves a threshold.", "threshold_shift_of_all_cells_V": {"mean": -0.257, "standard_error": 0.068, "cells": 128, "mean_from_the_stack_with_no_layer": 0.008}, "r2SCAN": {"vacuum_step_hafnia_less_silica_eV": -2.139, "slab_gap_eV": 2.929, "highest_filled_state_shares": {"Si": 0.03, "O": 0.95, "Hf": 0.0, "Tb": 0.01, "Ti": 0.0}, "lowest_empty_state_shares": {"Si": 0.0, "O": 0.23, "Hf": 0.03, "Tb": 0.02, "Ti": 0.72}, "threshold_shift_V": 0.307, "largest_force_left_eV_per_angstrom": 0.119, "dopants": {"Tb": {"effective_coordination_number": 5.49, "oxygen_bond_angstrom": 2.294, "share_of_its_oxygens_on_Si": 0.65, "share_of_its_oxygens_on_Hf": 0.3}, "Ti": {"effective_coordination_number": 5.1, "oxygen_bond_angstrom": 1.927, "share_of_its_oxygens_on_Si": 0.1, "share_of_its_oxygens_on_Hf": 0.7}}, "Si_O_Si_bridges": 39, "oxygens_on_one_Si": 18, "O_O_bonds": 0}, "structure_from_the_learned_potentials": {"cell_angstrom": [10.5, 10.5, 29.0], "elements": "Si O O O O Si O Si O O O O O O O O Si O O O O Si Si O Si Si Si Si O O O O O O O O O Si O O O Si Si O O O Si O Si Si Si Si O O Si O O O O O O O Si Si O O Si Si O Si O O Hf O O O Hf O O Hf O Hf Hf Hf O O O Hf Hf Hf O O O O O O O O O O O Hf O Hf Hf O O O Hf Hf O Hf O Hf O O O O O Hf Hf O O O O O Hf O O O O Hf Hf O Hf O O O O O O O Hf Hf O Tb Tb O Tb O O O O O O O Tb O Ti Ti Tb O O O Tb", "tags": "111110011001101000000000011101110111111111001001100110110110101100000001212111111121211212121212122122221121111111212222212221112212211122221222111111111111111111111", "positions_angstrom": [[1.089, 9.052, 12.98], [5.547, 7.301, 11.326], [7.736, 0.05, 12.221], [2.288, 9.085, 11.864], [4.116, 10.409, 10.36], [8.188, 0.898, 6.684], [1.486, 5.811, 5.035], [2.568, 10.317, 10.842], [2.103, 5.274, 12.214], [5.612, 6.841, 7.032], [10.018, 4.666, 8.294], [6.848, 4.642, 14.223], [3.372, 2.156, 16.385], [2.063, 1.444, 7.655], [8.891, 9.284, 10.142], [3.98, 1.221, 5.706], [5.26, 0.381, 6.277], [0.76, 6.857, 7.35], [5.217, 0.581, 7.878], [10.128, 4.132, 5.788], [8.543, 2.496, 7.011], [6.962, 6.324, 7.83], [1.515, 7.2, 5.944], [6.756, 0.891, 5.872], [4.861, 9.972, 8.986], [2.502, 4.986, 10.679], [1.132, 2.36, 10.8], [7.826, 1.37, 13.2], [9.312, 0.175, 5.71], [9.281, 1.576, 13.906], [6.362, 4.866, 11.634], [4.064, 5.305, 10.383], [3.102, 7.544, 6.158], [3.818, 7.776, 13.908], [3.847, 9.137, 16.133], [4.61, 10.271, 14.012], [6.297, 9.469, 9.601], [3.465, 9.245, 14.478], [1.707, 10.07, 9.53], [0.256, 1.714, 9.53], [6.406, 5.702, 9.216], [3.111, 3.718, 16.008], [1.259, 4.335, 5.749], [4.125, 8.691, 8.293], [1.58, 5.826, 9.606], [7.865, 5.227, 6.965], [2.407, 1.551, 6.025], [8.21, 8.078, 12.347], [7.352, 4.267, 12.72], [0.943, 5.465, 8.172], [9.067, 4.085, 7.043], [7.762, 9.165, 8.978], [2.067, 1.192, 11.508], [0.387, 9.993, 7.574], [8.852, 9.418, 11.742], [0.114, 2.914, 11.841], [1.448, 0.438, 5.329], [10.293, 9.83, 12.375], [2.734, 6.654, 16.366], [7.754, 7.709, 8.263], [2.209, 3.436, 10.253], [8.077, 10.421, 8.029], [5.57, 5.858, 10.626], [4.016, 7.577, 16.71], [0.643, 8.482, 5.392], [5.111, 9.277, 5.953], [0.287, 9.986, 5.951], [4.492, 8.036, 6.836], [2.027, 2.975, 5.291], [0.948, 0.635, 8.575], [1.867, 4.512, 7.252], [1.898, 9.686, 14.292], [8.418, 9.728, 22.426], [0.743, 6.228, 20.063], [4.537, 9.721, 23.913], [8.705, 2.738, 20.299], [10.108, 1.071, 19.796], [6.032, 9.778, 20.205], [6.11, 1.024, 18.265], [2.023, 6.216, 18.473], [3.527, 0.658, 18.401], [5.041, 8.004, 19.875], [0.583, 0.966, 23.523], [2.106, 9.632, 18.788], [7.303, 0.979, 22.143], [6.981, 2.776, 16.505], [5.427, 6.813, 16.402], [5.834, 0.974, 23.537], [6.266, 4.745, 16.117], [3.175, 6.212, 22.432], [9.777, 3.217, 15.989], [1.728, 9.714, 23.951], [5.967, 2.758, 20.189], [4.537, 6.215, 23.914], [5.948, 6.285, 20.134], [1.729, 6.211, 23.951], [7.16, 8.029, 14.76], [6.982, 6.227, 23.965], [1.732, 2.712, 23.95], [8.755, 6.276, 20.302], [4.587, 4.471, 21.949], [0.585, 7.964, 23.528], [4.583, 0.969, 21.951], [0.584, 4.464, 23.527], [2.335, 2.344, 18.407], [1.003, 0.772, 18.156], [4.54, 2.723, 23.906], [2.728, 4.232, 17.594], [7.274, 2.804, 18.643], [9.931, 7.924, 19.751], [7.376, 2.677, 12.4], [4.854, 0.971, 19.903], [8.582, 4.299, 18.238], [9.888, 4.622, 19.793], [9.83, 0.978, 21.939], [3.419, 2.678, 20.099], [9.834, 7.972, 21.944], [4.587, 7.963, 21.954], [9.787, 9.727, 23.897], [5.834, 4.474, 23.539], [8.42, 6.227, 22.432], [8.867, 4.886, 12.799], [7.305, 7.975, 22.146], [6.983, 2.725, 23.959], [6.98, 9.725, 23.956], [8.732, 9.769, 20.259], [4.958, 4.627, 19.912], [3.458, 9.586, 20.328], [2.056, 0.964, 22.135], [9.788, 6.222, 23.905], [0.692, 2.869, 19.565], [8.418, 2.728, 22.428], [3.173, 9.715, 22.434], [0.69, 9.749, 20.148], [7.444, 9.876, 18.663], [6.1, 8.401, 18.124], [9.832, 4.476, 21.943], [2.061, 7.962, 22.142], [7.305, 4.48, 22.148], [2.057, 4.463, 22.137], [8.665, 8.248, 18.086], [9.791, 2.724, 23.899], [5.836, 7.971, 23.541], [3.173, 2.715, 22.429], [0.563, 7.609, 13.461], [8.911, 6.748, 13.944], [0.017, 3.545, 13.797], [8.021, 6.074, 16.27], [2.173, 6.162, 14.137], [8.706, 1.123, 18.282], [7.332, 9.917, 16.539], [3.362, 5.931, 20.033], [3.613, 7.864, 18.315], [10.425, 5.6, 15.063], [1.006, 8.001, 18.276], [6.878, 1.093, 14.484], [8.604, 1.329, 15.98], [5.797, 4.311, 18.116], [9.614, 4.893, 16.605], [7.201, 7.883, 16.589], [5.985, 8.622, 12.87], [4.438, 4.424, 15.466], [0.349, 5.2, 17.883], [1.986, 3.977, 14.898], [5.324, 0.819, 15.999]]}, "structure_after_r2SCAN": {"cell_angstrom": [10.5, 10.5, 29.0], "elements": "Si O O O O Si O Si O O O O O O O O Si O O O O Si Si O Si Si Si Si O O O O O O O O O Si O O O Si Si O O O Si O Si Si Si Si O O Si O O O O O O O Si Si O O Si Si O Si O O Hf O O O Hf O O Hf O Hf Hf Hf O O O Hf Hf Hf O O O O O O O O O O O Hf O Hf Hf O O O Hf Hf O Hf O Hf O O O O O Hf Hf O O O O O Hf O O O O Hf Hf O Hf O O O O O O O Hf Hf O Tb Tb O Tb O O O O O O O Tb O Ti Ti Tb O O O Tb", "tags": "111110011001101000000000011101110111111111001001100110110110101100000001212111111121211212121212122122221121111111212222212221112212211122221222111111111111111111111", "positions_angstrom": [[1.031, 8.921, 12.959], [5.492, 7.215, 11.37], [7.666, -0.062, 12.192], [2.242, 9.032, 11.863], [4.092, 10.376, 10.371], [8.188, 0.898, 6.684], [1.486, 5.811, 5.035], [2.539, 10.282, 10.854], [2.171, 5.217, 12.195], [5.612, 6.841, 7.032], [10.018, 4.666, 8.294], [6.571, 4.381, 14.255], [3.214, 2.002, 16.455], [2.063, 1.444, 7.655], [8.88, 9.225, 10.139], [3.98, 1.221, 5.706], [5.26, 0.381, 6.277], [0.76, 6.857, 7.35], [5.217, 0.581, 7.878], [10.128, 4.132, 5.788], [8.543, 2.496, 7.011], [6.962, 6.324, 7.83], [1.515, 7.2, 5.944], [6.756, 0.891, 5.872], [4.861, 9.972, 8.986], [2.518, 4.932, 10.65], [1.107, 2.329, 10.817], [7.716, 1.224, 13.205], [9.312, 0.175, 5.71], [9.168, 1.418, 13.92], [6.308, 4.773, 11.632], [4.071, 5.234, 10.289], [3.102, 7.544, 6.158], [3.683, 7.628, 13.971], [3.641, 8.967, 16.203], [4.472, 10.127, 14.1], [6.291, 9.456, 9.605], [3.331, 9.09, 14.542], [1.693, 10.058, 9.531], [0.242, 1.694, 9.539], [6.433, 5.702, 9.231], [2.928, 3.556, 16.072], [1.259, 4.335, 5.749], [4.125, 8.691, 8.293], [1.576, 5.79, 9.614], [7.865, 5.227, 6.965], [2.407, 1.551, 6.025], [8.145, 7.989, 12.358], [7.187, 4.122, 12.775], [0.943, 5.465, 8.172], [9.067, 4.085, 7.043], [7.752, 9.162, 8.967], [2.015, 1.145, 11.538], [0.387, 9.993, 7.574], [8.797, 9.315, 11.733], [0.072, 2.908, 11.834], [1.448, 0.438, 5.329], [10.228, 9.715, 12.395], [2.547, 6.476, 16.423], [7.754, 7.709, 8.263], [2.198, 3.381, 10.264], [8.077, 10.421, 8.029], [5.554, 5.798, 10.615], [3.825, 7.405, 16.758], [0.643, 8.482, 5.392], [5.111, 9.277, 5.953], [0.287, 9.986, 5.951], [4.492, 8.036, 6.836], [2.027, 2.975, 5.291], [0.948, 0.635, 8.575], [1.867, 4.512, 7.252], [1.772, 9.546, 14.314], [8.162, 9.53, 22.467], [0.503, 6.048, 20.1], [4.281, 9.524, 23.953], [8.454, 2.546, 20.334], [9.868, 0.889, 19.832], [5.795, 9.594, 20.268], [5.881, 0.822, 18.329], [1.805, 6.03, 18.512], [3.278, 0.487, 18.468], [4.826, 7.8, 19.938], [0.327, 0.769, 23.564], [1.871, 9.455, 18.834], [7.047, 0.782, 22.184], [6.723, 2.534, 16.527], [5.255, 6.679, 16.422], [5.579, 0.776, 23.577], [6.081, 4.573, 16.157], [2.919, 6.015, 22.473], [9.518, 3.069, 16.012], [1.472, 9.517, 23.991], [5.725, 2.562, 20.234], [4.282, 6.018, 23.954], [5.694, 6.062, 20.224], [1.474, 6.014, 23.992], [7.048, 7.854, 14.776], [6.727, 6.03, 24.005], [1.477, 2.515, 23.99], [8.513, 6.092, 20.321], [4.332, 4.274, 21.989], [0.33, 7.767, 23.568], [4.328, 0.772, 21.992], [0.329, 4.267, 23.567], [2.1, 2.17, 18.469], [0.763, 0.599, 18.202], [4.284, 2.526, 23.946], [2.513, 4.055, 17.653], [7.036, 2.612, 18.683], [9.709, 7.73, 19.786], [7.257, 2.536, 12.418], [4.618, 0.776, 19.951], [8.352, 4.091, 18.253], [9.64, 4.434, 19.818], [9.574, 0.781, 21.98], [3.174, 2.501, 20.157], [9.579, 7.775, 21.984], [4.332, 7.766, 21.995], [9.532, 9.53, 23.938], [5.578, 4.277, 23.579], [8.165, 6.03, 22.473], [8.694, 4.735, 12.96], [7.05, 7.778, 22.187], [6.727, 2.528, 23.999], [6.724, 9.528, 23.996], [8.488, 9.564, 20.307], [4.705, 4.419, 19.95], [3.218, 9.382, 20.372], [1.801, 0.767, 22.176], [9.533, 6.025, 23.946], [0.45, 2.682, 19.626], [8.163, 2.531, 22.468], [2.918, 9.518, 22.474], [0.456, 9.57, 20.189], [7.206, 9.681, 18.724], [5.962, 8.132, 18.24], [9.576, 4.278, 21.983], [1.805, 7.765, 22.183], [7.049, 4.284, 22.188], [1.801, 4.266, 22.178], [8.498, 8.092, 18.088], [9.535, 2.526, 23.94], [5.58, 7.774, 23.582], [2.917, 2.518, 22.469], [0.504, 7.465, 13.423], [8.85, 6.667, 13.968], [-0.145, 3.375, 13.842], [7.831, 5.887, 16.288], [2.082, 5.986, 14.157], [8.478, 0.926, 18.322], [7.077, 9.72, 16.592], [3.115, 5.74, 20.084], [3.434, 7.667, 18.366], [10.31, 5.463, 15.136], [0.799, 7.817, 18.319], [6.78, 0.868, 14.475], [8.437, 1.132, 16.009], [5.586, 4.123, 18.16], [9.42, 4.748, 16.624], [7.028, 7.73, 16.629], [5.916, 8.563, 12.902], [4.231, 4.321, 15.556], [0.13, 5.002, 17.946], [1.816, 3.781, 14.944], [5.169, 0.708, 16.034]]}, "notes_on_the_results": {"known_limit": "Where our DFT code holds a lanthanide's 4f shell in the core, it uses pslibrary's PAW files with an added f projector. That projector was set by agreement with VASP, so a repeat in VASP isn't wholly independent. "}, "run_times": ["melt and quench of 2 cells with the learned potential PET-MAD, 64 runs (165 atoms): 2,053 to 5,616 s each on 4 vCPUs (AMD EPYC, Intel Xeon).", "r²SCAN relaxation in our DFT code, 128 runs (165 atoms): 130 to 933 s each on 16 vCPUs (AMD EPYC, Intel Xeon).", "HSE06 single point in our DFT code, 4 runs (165 atoms): 661 to 766 s each on 16 vCPUs (AMD EPYC)."]}